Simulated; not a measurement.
{"formula": "BaZn2In9", "space_group": "P6/mmm", "property": "electric field gradients and quadrupole couplings", "method": {"name": "r²SCAN", "program": "dft", "known_error": "In our tests on 74 crystals, 83 quadrupole couplings of various elements lay typically 10% from the measured ones, and within 25% four times in five, though small ones can be far off."}, "notes": ["Spin–orbit coupling is left out, which can move the gradients at and beside In. In our tests it moved some heavy elements' by next to nothing, and Bi's in Bi₂Se₃ by over half."], "caution": "Some of these results are doubtful; see the notes after them.", "structure": {"cell": {"a": 9.205, "c": 4.39}, "sites": [["Ba", "1a", 0, 0, 0], ["Zn", "2c", "1/3", "2/3", 0], ["In", "3f", 0.5, 0, 0], ["In", "6m", 0.2019, 0.4038, 0.5]], "relaxed_in": "r²SCAN", "starting_structure": "a calculated one from the Alexandria database"}, "values": {"sites": null}, "ground_state": {"method": "r²SCAN", "program": "dft", "energy_above_hull_meV_per_atom": 115, "magnetic_order": "none"}, "notes_on_the_results": {"notes": ["The gradients are for atoms at rest. Vzz is the tensor's principal value of largest size, in 10²¹ V/m², and η its asymmetry. C_Q is the size of eQVzz/h, for ¹¹⁵In, which has spin 9/2 and Q = +772 mb (Stone, IAEA, INDC(NDS)-0833, 2021). A site's number counts its element's sites in the structure's order. None is given as a value, since a gradient at In didn't settle.", "At In1, Vzz = −11.9 at right angles to c (towards a neighbouring Zn) and η = 0.08, so ¹¹⁵In has C_Q = 223 MHz and its highest NQR line at 37.1 MHz.", "The gradient at In2 didn't settle, since its Vzz of about −0.87 changes by 0.23 on a coarser mesh of k-points.", "By Löwdin's projections, In1's p orbital along the axis of Vzz holds 0.89 electrons, and the two across it 0.63 each on average. These counts move charge from anions to cations, so they compare only between sites with like neighbours, and to about 0.03 electron. In our tests such counts followed large changes of a gradient, but not always those of about 10%.", "Vzz at other sites: Ba +0.10, Zn +1.19. Vzz at Ba is unsure, since it changes much with the k-points.", "At another element's site that isn't called unsure, a coarser mesh of k-points may change the gradient by up to a quarter, or by 0.04 × 10²¹ V/m² where it is small."]}, "run_times": {"this_property": ["r²SCAN single point with electric field gradients (12 atoms, 735 k-points): 6 s on 16 vCPUs (AMD EPYC).", "r²SCAN single point with electric field gradients (12 atoms, 396 k-points): 30 s on 4 vCPUs (Intel Xeon).", "r²SCAN single point (12 atoms, 396 k-points): 47 s on 4 vCPUs (Intel Xeon).", "Together these used 6.7 vCPU-minutes."]}}